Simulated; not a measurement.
{"formula": "Ba2CrO5", "space_group": "I4mm", "property": "orbital make-up of the electronic states", "method": {"name": "r²SCAN, with Löwdin's projections of the states", "program": "our DFT code", "known_error": "In our tests on 61 crystals, our DFT code and VASP agreed within 0.05 eV on a centre and 1 point on a share nine times in ten, but another choice of orbitals often changes a share by 10 to 60% of itself, and typically moves a centre by 0.1 eV, or by 0.3 for an early metal's d and 0.7 for a metal's p."}, "notes": ["Our DFT code projects the states on free atoms' orbitals, made orthogonal by Löwdin's method, and our own script averages over energy, so counts and shares are approximate.", "A shell's centre is the mean energy of the middle 80% of its filled states, over all its element's atoms, and its marks are the means around their 10% and 90% points. Its count includes its share of the bonds, so a formally empty shell has one too.", "What a shell has below the lowest energy that is counted, as in the 2s bands of N, O and F, is left out, so its count can be short.", "Energies are from the valence-band top, and states are counted down to −12 eV, or −17 for Ba 5p. A shell may have gaps between its marks, so its centre is a mean and needn't be a level. Weight in a distant band can pull a mark far out, and the centre too.", "The shares of the highest filled and the lowest empty state are means over any states that are degenerate with them. Those within 0.3 eV can differ, since a flatter band nearby can outweigh that state.", "The rest of the states lies in shells that aren't named, such as most elements' outer s, or in no orbital, as between the atoms. Most metals' empty p shells aren't projected on, so their neighbours' counts and shares take in part of that weight.", "The empty d shell of Ba is projected on for the shares, and not for the counts.", "The d shell of Ba is wide enough to take in part of the neighbours' states, so its weight in the filled states can be too high.", "These states are calculated without spin–orbit coupling, which would split Ba 5p.", "The remaining notes are on the crystal's structure and ground state.", "The gap in r²SCAN is typically 20 to 30% too narrow, by our tests."], "caution": "The crystal's structure or ground state is in some doubt; see the notes after the results.", "values": {"filled_shells": {"Ba 5p": {"electrons_per_atom": 5.9, "centre_eV": -10.84, "lower_mark_eV": -11.2, "upper_mark_eV": -9.8}, "Cr 3d": {"electrons_per_atom": 3.9, "centre_eV": -4.21, "lower_mark_eV": -4.6, "upper_mark_eV": -3.4}, "O 2p": {"electrons_per_atom": 4.9, "centre_eV": -2.28, "lower_mark_eV": -4.4, "upper_mark_eV": -0.5}}, "shares_within_0.3_eV_of_the_valence_band_top_percent": {"O 2p": 93, "Ba 5d": 4, "the rest": 2}, "shares_within_0.3_eV_of_the_conduction_band_bottom_percent": {"Cr 3d": 62, "O 2p": 27, "Ba 5d": 6, "the rest": 5}, "shares_of_the_highest_filled_state_percent": {"O 2p": 98, "Ba 5d": 1, "the rest": 1}, "shares_of_the_lowest_empty_state_percent": {"Cr 3d": 63, "O 2p": 20, "Ba 5d": 11, "the rest": 5}}, "structure": {"cell": {"a": 5.968, "c": 7.472}, "sites": [["Ba", "4b", 0, 0.5, 0], ["Cr", "2a", 0, 0, 0.2236], ["O", "2a", 0, 0, 0.0059], ["O", "8c", 0.2043, 0.2043, 0.2823]], "relaxed_in": "r²SCAN", "starting_structure": "a calculated one from the Alexandria database"}, "ground_state": {"method": "r²SCAN", "program": "our DFT code", "energy_above_hull_meV_per_atom": 96, "magnetic_order": "none"}, "notes_on_the_results": {"notes": ["The highest energy at which Ba 5p holds most of the states is −10.35 eV, and the next band begins 5.65 eV above that.", "The remaining notes are on the crystal's structure and ground state.", "Another structure of this formula, one from OQMD in space group C2/m, lies 88 meV per atom below the crystal."]}, "run_times": {"this_property": ["Our DFT code, r²SCAN single point with density of states, 2 runs (8 atoms, 6×6×6 k-mesh, 13×13×13 k-mesh for the density of states): 15 s each on 16 vCPUs (AMD EPYC).", "Of these, the runs added for the analysis of the shells (methods run: r²SCAN) used 4.0 vCPU-minutes.", "Of these, the runs added for the analysis of the band edges (methods run: r²SCAN) used 4.0 vCPU-minutes.", "A calculation may also rest on runs that weren't added for it."]}}